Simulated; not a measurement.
{"material": "amorphous SiO₂/largely crystalline HfO₂ with an oxide layer of 50% Li and 50% Sr", "family": "dipole layers between amorphous silica and largely crystalline hafnia", "design": {"dopant": "Sr", "codopant": "Li", "share": 50}, "added_cations_1e14_per_cm2": {"Li": 3.63, "Sr": 3.63}, "method": "Learned potentials made this structure. NEP89 quenched the two films, and PET-MAD relaxed them, and then, with every mass set to 25 u, melted the middle of the stack at 5000 K, held it at 3200 K for 4.5 ps, cooled it to 1400 K in 9 ps and then to 100 K, and relaxed it. r²SCAN at 500 eV (PAW, Γ point, dipole correction) then relaxed it for up to 12 steps, towards 0.12 eV/Å. Atoms tagged 0 stayed where the potentials put them, and those tagged 2 moved as one body. The undoped stacks' and crystalline oxides' values were calculated beforehand in the DFT code, with the same PAW files. A threshold shift is the vacuum step of a blank, which is the same stack with a layer of HfO₂, less this stack's.", "check_against_measurements": "This method missed its check: for six elements, differences between mean shifts were 0.32 V off, where 0.25 was allowed and predicting no change gives 0.44. That supports a large change's direction, and not its size. The other quantities are unchecked. No measured shift was compared for Li. Measured with Sr alone, in other stacks: the most negative of five caps of unknown dose (Kirsch et al., Applied Physics Letters, 2008), whose shifts were 0.25 to 0.6 V in size (Sivasubramani et al., VLSI Symposium 2007).", "limits": "There is no silicon channel, gate metal or fixed charge, and the layer was put at the interface by hand. The potentials have no explicit long-range electrostatics. PET-MAD's energies favour large dipoles more than r²SCAN's do, so it probably exaggerates differences between layers. The slab's free faces can set its gap. The melt's height is fixed by an assumed volume for each oxide, which the added thickness mostly repeats.", "note": "This is one small glass. Its step scatters from glass to glass by 0.6 to 1.2 V, depending on the layer, so only the mean of many is a prediction. A state's shares are as the DFT code divides it among the atoms, and another division would give other shares.", "zero_of_the_shifts": "The blank only adds HfO₂ to HfO₂, which should shift nothing, yet its vacuum step lies 0.26 ± 0.05 V from that of the stack with no layer, for an unknown cause. So the zero of these shifts is unsure by about that much, and those from the blank were mostly more negative than the measured ones.", "threshold_shift_of_all_cells_V": {"mean": -0.884, "standard_error": 0.082, "cells": 128, "mean_from_the_stack_with_no_layer": -0.619}, "r2SCAN": {"vacuum_step_hafnia_less_silica_eV": -1.543, "slab_gap_eV": 3.65, "highest_filled_state_shares": {"O": 0.93, "Si": 0.0, "Hf": 0.05, "Sr": 0.01, "Li": 0.0}, "lowest_empty_state_shares": {"O": 0.43, "Si": 0.0, "Hf": 0.57, "Sr": 0.0, "Li": 0.0}, "threshold_shift_V": 0.659, "largest_force_left_eV_per_angstrom": 0.138, "dopants": {"Li": {"effective_coordination_number": 3.32, "oxygen_bond_angstrom": 1.945, "share_of_its_oxygens_on_Si": 0.53, "share_of_its_oxygens_on_Hf": 0.6}, "Sr": {"effective_coordination_number": 5.09, "oxygen_bond_angstrom": 2.578, "share_of_its_oxygens_on_Si": 0.61, "share_of_its_oxygens_on_Hf": 0.56}}, "Si_O_Si_bridges": 42, "oxygens_on_one_Si": 12, "O_O_bonds": 0}, "structure_from_the_learned_potentials": {"cell_angstrom": [10.5, 10.5, 28.0], "elements": "O Si O O O O Si O O O Si O O Si O O Si Si Si O O Si O O O Si Si O Si O O O Si O O Si Si O O Si O Si O Si O O O O Si Si O O Si O O Si O O Si O O O O O O O Si O O O Si O O O Hf O O O O O Hf O O Hf O O Hf O O O Hf O O O Hf O O O Hf O Hf O O O O O O O O O O O Hf O O Hf Hf Hf O O Hf O O Hf Hf Hf Hf Hf Hf Hf O O O Hf Hf Hf O O O O O O Hf O O O Sr Li Sr O O Li O Li Sr O Li Sr", "tags": "01001000101100110111010010110011010010011000100000010010000101110110111111221222111211221221211221211122211212222211212222212122211111112111121211111111111111", "positions_angstrom": [[7.891, 5.193, 6.274], [9.213, 2.13, 10.641], [6.822, 0.282, 8.003], [1.609, 0.13, 7.954], [2.379, 1.003, 9.88], [0.536, 1.276, 5.832], [8.693, 3.921, 6.938], [8.406, 7.182, 7.975], [2.274, 9.332, 13.95], [0.491, 7.145, 7.867], [8.644, 4.869, 9.963], [7.889, 1.837, 9.752], [2.058, 3.404, 5.324], [9.74, 7.282, 8.913], [9.758, 6.032, 9.958], [6.946, 9.027, 10.069], [4.563, 2.6, 8.212], [1.778, 10.098, 12.652], [2.262, 5.593, 15.579], [7.179, 5.427, 10.289], [5.439, 8.671, 7.707], [10.082, 8.263, 11.611], [3.94, 5.146, 5.185], [1.858, 6.798, 5.594], [2.523, 6.39, 10.138], [4.308, 0.776, 5.883], [5.787, 6.142, 10.742], [0.254, 9.648, 12.194], [6.03, 9.64, 8.857], [7.02, 7.79, 5.801], [6.536, 9.828, 12.75], [4.237, 2.692, 12.476], [7.302, 1.797, 8.269], [9.989, 8.496, 9.948], [4.41, 7.724, 5.439], [0.564, 7.515, 6.271], [6.984, 8.702, 11.715], [9.622, 7.086, 5.643], [4.414, 2.258, 5.135], [3.86, 3.674, 11.187], [9.012, 1.42, 12.004], [1.221, 1.483, 8.756], [6.127, 2.892, 8.31], [3.434, 6.524, 5.921], [6.931, 7.179, 15.246], [3.928, 3.719, 7.258], [5.436, 10.142, 5.526], [4.317, 1.161, 7.475], [8.194, 6.815, 6.394], [3.628, 3.622, 5.669], [8.135, 2.38, 6.985], [0.441, 7.035, 12.16], [0.884, 2.815, 6.253], [3.536, 6.479, 7.531], [10.398, 1.749, 9.594], [1.424, 10.497, 6.332], [8.848, 4.271, 8.498], [2.868, 0.084, 5.596], [5.616, 8.594, 6.09], [9.187, 3.751, 10.986], [0.703, 9.109, 6.013], [6.07, 7.295, 11.868], [2.785, 4.487, 16.676], [4.821, 10.365, 9.731], [10.112, 3.799, 6.164], [4.06, 2.992, 9.724], [3.436, 7.089, 9.058], [1.507, 2.741, 7.769], [5.012, 6.866, 9.546], [8.515, 8.208, 12.082], [3.223, 10.068, 9.943], [3.037, 8.706, 9.049], [2.852, 9.613, 11.483], [3.427, 0.167, 19.16], [10.185, 0.504, 21.336], [8.438, 9.888, 21.049], [5.042, 8.788, 16.851], [6.686, 9.566, 22.861], [8.436, 7.164, 20.857], [8.433, 1.915, 20.849], [6.863, 3.319, 16.503], [8.673, 0.749, 14.781], [4.846, 4.984, 11.398], [4.934, 8.419, 22.438], [7.436, 3.599, 14.689], [2.333, 4.019, 11.635], [1.434, 8.42, 22.442], [1.434, 4.642, 21.052], [0.343, 2.499, 15.551], [4.934, 9.889, 21.046], [8.434, 3.166, 22.436], [6.566, 0.362, 19.253], [8.435, 4.64, 21.049], [8.696, 9.834, 17.067], [5.261, 6.841, 16.119], [3.186, 1.873, 22.805], [3.189, 7.124, 22.814], [6.893, 8.282, 18.957], [6.685, 5.753, 21.34], [0.009, 8.32, 18.636], [8.632, 9.233, 18.887], [4.981, 6.568, 18.155], [4.932, 4.641, 21.05], [6.681, 7.125, 22.809], [6.684, 1.874, 22.803], [10.226, 5.547, 19.246], [1.32, 0.458, 17.006], [4.931, 7.166, 20.854], [2.84, 5.529, 19.236], [4.932, 1.915, 20.849], [10.181, 1.872, 22.808], [1.434, 9.89, 21.049], [3.184, 0.504, 21.334], [1.431, 7.168, 20.859], [8.321, 4.762, 17.229], [9.217, 3.801, 18.647], [8.436, 8.418, 22.44], [9.626, 1.09, 16.396], [3.183, 9.566, 22.862], [1.431, 1.917, 20.852], [4.933, 3.166, 22.435], [10.186, 9.565, 22.865], [10.182, 7.123, 22.817], [1.26, 6.704, 18.485], [10.184, 5.756, 21.343], [1.921, 2.537, 16.737], [1.433, 3.168, 22.438], [6.686, 0.502, 21.334], [3.183, 5.756, 21.342], [2.425, 2.859, 13.454], [5.401, 4.792, 16.398], [1.108, 6.363, 16.464], [10.155, 0.254, 19.279], [4.31, 4.586, 18.146], [4.944, 8.494, 18.808], [5.118, 1.558, 18.576], [6.684, 4.314, 22.863], [5.937, 3.445, 18.631], [2.646, 8.241, 18.511], [8.432, 2.241, 17.492], [1.818, 4.747, 14.273], [10.184, 4.313, 22.865], [1.481, 9.911, 18.707], [3.182, 4.314, 22.865], [0.477, 3.144, 18.19], [1.54, 1.199, 12.863], [8.784, 5.618, 14.936], [9.877, 0.601, 13.275], [6.926, 9.657, 15.349], [3.044, 2.019, 15.162], [3.344, 2.744, 18.388], [1.066, 5.526, 10.845], [3.488, 6.591, 15.13], [1.785, 3.332, 19.537], [2.81, 7.084, 12.596], [5.747, 1.594, 16.684], [2.627, 10.482, 15.324], [6.893, 1.817, 13.016]]}, "structure_after_r2SCAN": {"cell_angstrom": [10.5, 10.5, 28.0], "elements": "O Si O O O O Si O O O Si O O Si O O Si Si Si O O Si O O O Si Si O Si O O O Si O O Si Si O O Si O Si O Si O O O O Si Si O O Si O O Si O O Si O O O O O O O Si O O O Si O O O Hf O O O O O Hf O O Hf O O Hf O O O Hf O O O Hf O O O Hf O Hf O O O O O O O O O O O Hf O O Hf Hf Hf O O Hf O O Hf Hf Hf Hf Hf Hf Hf O O O Hf Hf Hf O O O O O O Hf O O O Sr Li Sr O O Li O Li Sr O Li Sr", "tags": "01001000101100110111010010110011010010011000100000010010000101110110111111221222111211221221211221211122211212222211212222212122211111112111121211111111111111", "positions_angstrom": [[7.891, 5.193, 6.274], [9.202, 2.089, 10.646], [6.822, 0.282, 8.003], [1.609, 0.13, 7.954], [2.372, 0.96, 9.885], [0.536, 1.276, 5.832], [8.693, 3.921, 6.938], [8.406, 7.182, 7.975], [2.522, 9.05, 13.861], [0.491, 7.145, 7.867], [8.637, 4.834, 9.968], [7.876, 1.857, 9.751], [2.058, 3.404, 5.324], [9.74, 7.282, 8.913], [9.726, 6.021, 9.958], [6.966, 9.016, 10.056], [4.563, 2.6, 8.212], [1.932, 9.858, 12.627], [3.317, 5.295, 15.359], [7.153, 5.35, 10.29], [5.439, 8.671, 7.707], [10.136, 8.113, 11.638], [3.94, 5.146, 5.185], [1.858, 6.798, 5.594], [2.506, 6.376, 10.125], [4.308, 0.776, 5.883], [5.777, 6.111, 10.718], [0.382, 9.432, 12.257], [6.03, 9.64, 8.857], [7.02, 7.79, 5.801], [6.644, 9.744, 12.77], [4.467, 2.604, 12.3], [7.302, 1.797, 8.269], [10.07, 8.438, 9.99], [4.41, 7.724, 5.439], [0.564, 7.515, 6.271], [7.037, 8.646, 11.685], [9.622, 7.086, 5.643], [4.414, 2.258, 5.135], [3.888, 3.607, 11.151], [8.992, 1.296, 11.963], [1.221, 1.483, 8.756], [6.127, 2.892, 8.31], [3.434, 6.524, 5.921], [7.98, 6.849, 14.841], [3.928, 3.719, 7.258], [5.436, 10.142, 5.526], [4.317, 1.161, 7.475], [8.194, 6.815, 6.394], [3.628, 3.622, 5.669], [8.135, 2.38, 6.985], [0.389, 6.811, 12.238], [0.884, 2.815, 6.253], [3.536, 6.479, 7.531], [10.392, 1.744, 9.585], [1.424, 10.497, 6.332], [8.848, 4.271, 8.498], [2.868, 0.084, 5.596], [5.616, 8.594, 6.09], [9.208, 3.722, 10.993], [0.703, 9.109, 6.013], [6.105, 7.257, 11.836], [3.913, 4.09, 16.303], [4.816, 10.347, 9.714], [10.112, 3.799, 6.164], [4.024, 2.979, 9.676], [3.425, 7.081, 9.044], [1.507, 2.741, 7.769], [5.001, 6.868, 9.544], [8.56, 8.142, 12.055], [3.219, 10.027, 9.889], [3.029, 8.688, 8.96], [2.93, 9.441, 11.392], [4.608, -0.206, 18.844], [11.394, 0.009, 21.0], [9.646, 9.392, 20.714], [6.209, 8.402, 16.538], [7.894, 9.07, 22.525], [9.645, 6.669, 20.522], [9.641, 1.419, 20.514], [8.055, 2.938, 16.113], [9.673, 0.612, 14.738], [4.768, 5.006, 11.362], [6.143, 7.923, 22.103], [8.309, 3.287, 14.263], [2.352, 3.779, 11.634], [2.642, 7.925, 22.106], [2.642, 4.146, 20.716], [1.505, 2.248, 15.225], [6.143, 9.393, 20.711], [9.642, 2.67, 22.1], [7.714, -0.129, 18.898], [9.644, 4.144, 20.714], [9.912, 9.419, 16.749], [6.351, 6.47, 15.737], [4.394, 1.378, 22.47], [4.398, 6.629, 22.478], [8.13, 7.788, 18.604], [7.893, 5.258, 21.005], [1.223, 7.914, 18.384], [9.844, 8.768, 18.55], [6.146, 6.162, 17.786], [6.141, 4.145, 20.715], [7.89, 6.63, 22.473], [7.892, 1.378, 22.468], [11.442, 5.104, 18.924], [2.525, 0.081, 16.704], [6.139, 6.67, 20.518], [4.058, 5.066, 18.916], [6.141, 1.419, 20.514], [11.389, 1.376, 22.473], [2.642, 9.394, 20.713], [4.392, 0.009, 20.999], [2.64, 6.672, 20.524], [9.523, 4.351, 16.77], [10.374, 3.461, 18.251], [9.644, 7.922, 22.104], [10.784, 0.722, 16.233], [4.392, 9.071, 22.526], [2.639, 1.421, 20.516], [6.142, 2.67, 22.1], [11.395, 9.069, 22.529], [11.39, 6.627, 22.482], [2.5, 6.322, 18.287], [11.392, 5.26, 21.008], [3.131, 2.113, 16.48], [2.641, 2.672, 22.102], [7.895, 0.007, 20.998], [4.392, 5.26, 21.007], [2.681, 2.59, 13.452], [6.553, 4.405, 16.034], [2.325, 6.124, 16.325], [11.358, -0.165, 18.939], [5.51, 4.189, 17.767], [6.179, 8.068, 18.481], [6.322, 1.145, 18.231], [7.892, 3.818, 22.528], [7.119, 3.043, 18.28], [3.886, 7.849, 18.295], [9.54, 1.849, 17.277], [2.53, 4.657, 14.11], [11.392, 3.817, 22.53], [2.694, 9.504, 18.396], [4.391, 3.818, 22.53], [1.612, 2.656, 17.839], [1.752, 0.958, 12.793], [9.728, 5.311, 14.227], [10.262, 0.711, 13.026], [8.02, 9.368, 15.031], [3.968, 1.63, 14.732], [4.536, 2.327, 18.024], [1.089, 5.406, 10.775], [4.533, 6.244, 14.812], [2.935, 2.864, 19.211], [2.994, 6.855, 12.556], [6.865, 1.22, 16.304], [3.5, 10.124, 14.961], [6.75, 1.706, 12.978]]}, "run_times": ["melt and quench of 2 cells with the learned potential PET-MAD, 64 runs (158 atoms): 2,682 to 5,552 s each on 4 vCPUs (AMD EPYC, Intel Xeon).", "r²SCAN relaxation, 128 runs (158 atoms): 75 to 1,528 s each on 16 vCPUs (AMD EPYC, Intel Xeon).", "HSE06 single point, 4 runs (158 atoms): 374 to 922 s each on 16 vCPUs (AMD EPYC, Intel Xeon)."]}